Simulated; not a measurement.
{"formula": "LiNbO3", "space_group": "R3c", "property": "the electronic and static permittivities, Born charges and optical vibrations at Γ", "method": {"name": "the dielectric response, starting from the crystal as relaxed in r²SCAN+D4", "program": "our DFT code", "run_in": "r²SCAN+D4", "as_run": ["Our DFT code calculated the response to a field by perturbation theory in r²SCAN, and the vibrations at Γ from displacements in r²SCAN+D4, for the relaxed crystal."], "by_quantity": ["birefringence: r²SCAN, of the electrons alone, at long wavelengths; in size", "electronic permittivity: r²SCAN", "refractive index: r²SCAN, of the electrons alone, at long wavelengths"], "in_general": "Perturbation theory gives the electronic permittivity and, except in most magnets, the Born charges. Where it can't take the ground state's functional, another stands in. Harmonic vibrations give the ions' part. Against measurements, r²SCAN's electronic permittivity was typically 5% off (HSE06's 2%), at worst 31% high or 66% low, and the top frequency 3%. Across 120 crystals, r²SCAN's static permittivity was typically 4% off below 20, and 21% above. Our DFT code gives the electrons' response and force constants. A repeat uses VASP. Our own scripts take slopes where runs give only forces or Berry phases, impose symmetry and sum rules, find the modes, and apply Gonze and Lee's formulas."}, "notes": ["Our DFT code calculated the response to a field by perturbation theory in r²SCAN, and the vibrations at Γ from displacements in r²SCAN+D4, for the relaxed crystal."], "structure": {"cell": {"a": 5.121, "c": 13.851}, "sites": [["Li", "6a", 0, 0, 0], ["Nb", "6a", 0, 0, 0.2181], ["O", "18b", 0.0434, 0.344, 0.2812]], "relaxed_in": "r²SCAN+D4", "starting_structure": "a measured one from the Crystallography Open Database"}, "values": {"electronic_permittivity": "4.92 (in r²SCAN)", "static_permittivity": 34.5, "refractive_index": "2.218 (in r²SCAN)", "birefringence": "0.054 (in r²SCAN)", "lowest_optical_vibration_at_Γ_in_cm⁻¹": 157, "highest_vibration_at_Γ_without_the_longitudinal_shift_in_cm⁻¹": 892, "highest_vibration_at_Γ_with_the_longitudinal_shift_in_cm⁻¹": 892}, "notes_on_the_results": {"notes": ["Electronic permittivity ε∞, with the ions held: 5.00 in the plane of a and b and 4.76 along c, with a mean of 4.92. Well below the gap and above the vibrations, the mean gives a refractive index of 2.218, and the birefringence is 0.054, with the lower index for a field along c.", "Born charges in e, as means over directions: Li +1.14, Nb +6.93, O −2.69 (principal values −5.12, −1.57 and −1.38). For a shift and a field along c they are +1.02, +6.51 and −2.51.", "Static permittivity, with the ions free and the cell held: 39.4 in the plane of a and b and 24.7 along c, with a mean of 34.5. Of the 29.5 that the ions add to the mean, 13.4 comes from the vibration at 157 cm⁻¹ (kinetic energy 70% O and 27% Nb), 5.69 from that at 251 cm⁻¹ (68% O, 21% Nb and 11% Li) and 3.86 from that at 270 cm⁻¹ (88% O). The polar vibrations' mean frequency, weighted by what each adds and taken over inverse squares, is 201 cm⁻¹.", "Optical vibrations at Γ, without the longitudinal shift, run from 157 to 892 cm⁻¹, and number 27. The lowest one's kinetic energy is 70% O and 27% Nb, and the highest one's 99% O. With the field that a long polar wave brings, the polar vibrations reach 868 cm⁻¹ at most, so the highest frequency is still the 892 of one that isn't polar."]}, "run_times": {"this_calculation": ["Our DFT code, r²SCAN+D4 finite-difference Γ-point phonons with their ground state (10 atoms, 108 k-points): 72 s on 16 vCPUs (AMD EPYC).", "Our DFT code, r²SCAN DFPT permittivity and Born charges with their ground state (10 atoms, 108 k-points, 144-point k-mesh for the field's response in a reduced basis): 2.9 min on 4 vCPUs (Intel Xeon).", "Together these used 31 vCPU-minutes."]}}